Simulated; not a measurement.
{"material": "amorphous C₅₇Si₃₂H₁₁ at 2.362 g/cm³", "nominal_atomic_percent": {"C": 57.0, "H": 11.0, "Si": 32.0}, "how_its_cells_were_made": "Learned potentials (NEPs) cooled 6 melts of about 109 atoms (starting temperature 3500 to 4000 K) at 7.7 to 33 K/ps, at the stated density. Of several coolings of each, the amorphous one of lowest energy was annealed by the learned potential PET-MAD. The amorphous ones were 4 from NEP89 and 2 from the NEP fitted to PBEsol. VASP, in r²SCAN+rVV10 without spin, then relaxed each glass's atoms at 0 K. Springs hindered gas molecules from forming while it was hot. The density is an input. So fast a quench leaves far more dangling bonds than a real film has, and the composition may really crystallise or unmix.", "cell": "Number 5 of 6. One cell's values scatter about the glass's.", "atoms_in_the_cell": {"C": 63, "H": 12, "Si": 35}, "structure": {"method": "A learned potential's quench, last relaxed in r²SCAN+rVV10 by our DFT code.", "cubic_cell_side_angstrom": 10.719, "positions_angstrom": {"C": [[6.23, 9.62, 3.84], [0.18, 0.72, 3.05], [8.02, 5.98, 2.02], [4.82, 3.56, 10.13], [8.54, 10.42, 1.19], [5.1, 6.89, 2.03], [4.72, 8.82, 8.45], [10.05, 6.73, 0.6], [4.89, 7.9, 4.96], [4.34, 0.25, 6.77], [7.89, 1.1, 1.16], [1.36, 9.88, 0.35], [8.96, 3.5, 6.15], [2.99, 0.04, 4.57], [7.22, 6.3, 9.86], [9.25, 6.73, 4.65], [4.81, 10.33, 8.11], [5.97, 8.77, 5.0], [3.37, 9.69, 3.77], [5.94, 5.82, 10.38], [7.47, 7.68, 9.93], [3.61, 8.3, 4.34], [4.02, 6.46, 7.37], [7.08, 4.13, 9.28], [2.26, 6.94, 1.62], [9.13, 1.17, 8.97], [9.78, 1.79, 3.49], [10.26, 8.39, 8.62], [0.51, 8.42, 2.93], [3.42, 5.24, 4.35], [9.88, 3.53, 0.77], [7.08, 8.57, 6.01], [9.42, 6.65, 6.18], [9.89, 9.74, 5.6], [6.18, 9.49, 0.82], [8.14, 5.18, 9.5], [1.43, 7.75, 6.35], [1.77, 7.04, 9.33], [6.49, 5.64, 4.9], [5.6, 0.12, 0.7], [5.85, 3.79, 2.6], [4.14, 7.97, 7.54], [6.95, 3.13, 8.35], [7.26, 8.94, 7.38], [1.1, 4.95, 6.75], [0.41, 5.01, 3.25], [3.35, 10.45, 5.99], [3.73, 1.98, 1.68], [4.91, 6.74, 0.34], [5.87, 4.53, 9.96], [4.63, 2.72, 8.94], [6.67, 2.83, 3.64], [7.29, 10.51, 3.92], [5.62, 2.59, 8.03], [7.3, 0.94, 6.57], [7.73, 9.34, 1.15], [1.3, 2.67, 5.11], [3.19, 2.37, 2.86], [5.62, 2.79, 4.9], [6.4, 1.22, 0.84], [8.24, 10.66, 9.01], [3.51, 9.63, 2.3], [9.51, 5.32, 8.82]], "H": [[1.43, 4.01, 7.23], [9.75, 7.53, 4.13], [2.65, 4.92, 10.67], [1.94, 9.78, 8.38], [4.49, 5.85, 8.15], [10.16, 0.88, 8.74], [0.16, 3.72, 0.35], [1.78, 2.46, 6.06], [1.33, 7.3, 5.35], [3.65, 2.26, 8.79], [4.41, 0.2, 8.94], [3.88, 3.99, 10.46]], "Si": [[8.99, 5.15, 0.54], [3.44, 6.74, 3.06], [0.53, 6.67, 2.16], [10.57, 6.71, 9.5], [9.31, 1.84, 0.11], [9.89, 5.07, 7.05], [7.85, 1.39, 3.06], [5.58, 1.66, 6.36], [8.3, 2.21, 7.5], [7.24, 3.9, 5.08], [8.5, 8.85, 8.8], [8.14, 10.29, 5.58], [2.05, 6.42, 7.52], [10.66, 9.74, 3.96], [7.71, 6.92, 5.53], [3.61, 0.25, 1.03], [9.13, 5.37, 3.45], [4.33, 3.64, 3.78], [1.55, 4.63, 4.83], [2.93, 6.38, 0.0], [10.12, 3.5, 2.63], [10.39, 8.25, 6.72], [4.73, 6.11, 5.56], [6.73, 10.59, 8.01], [5.35, 2.73, 1.11], [2.99, 8.68, 6.2], [5.29, 8.83, 2.33], [1.91, 1.41, 3.83], [1.89, 8.77, 1.76], [6.35, 5.63, 2.77], [8.41, 7.58, 1.02], [1.2, 8.95, 9.37], [10.55, 0.14, 1.16], [5.68, 8.3, 10.14], [10.16, 2.47, 5.17]]}}, "density": {"method": "It's an input.", "g_per_cm3": 2.36}, "pressure": {"method": "The static pressure at that density, in r²SCAN+rVV10 by our DFT code.", "known_error": "It was within 1.5 GPa of VASP's in 19 films. It depends on the quench, and isn't a prediction of a deposited film's stress.", "gpa": -5.5}, "thermal_conductivity": {"method": "Calculated by the harmonic theory of Allen and Feldman, in r²SCAN+rVV10 without spin, by our plane-wave PAW DFT code. That relaxed the cell's atoms again at its volume, to 0.003 eV/Å, and found its force constants by perturbation theory, at 500 eV and the k-point (¼, ¼, ¼). They were interpolated to 4×4×4 wavevectors, with the long-ranged forces of the Born charges. A mode's diffusivity sums its couplings to the others by the heat flux, and we gave that sum's delta function a Gaussian's standard deviation of 1.8 meV, which is four spacings of the lower half of the modes. The modes have Bose–Einstein statistics, and the structure is frozen at every temperature. Anharmonicity, the long free paths of sound waves, any electrons' heat and a film's interfaces are left out.", "known_error": "It failed its check, and can read far too low. For 17 films of silicon nitride, silicon and carbon at room temperature, it gave a median 0.7 of the measured value, and 0.4 to 1.0 for eight in ten. It told them apart no better than one constant does. Hydrogenated silicon came out at a third of the measured value, and a bulk diamond-like carbon at under a tenth. Three carbon films read 0.8 to 1.5 at room temperature, and 0.4 to 0.9 at 100 K.", "cautions": ["Some of these results are doubtful; see the notes after them."], "at_300_k_w_per_m_k": 1.01, "along_x_y_and_z_at_300_k_w_per_m_k": [0.991, 1.08, 0.945], "by_temperature_w_per_m_k": {"100 K": 0.409, "150 K": 0.642, "200 K": 0.809, "250 K": 0.926, "300 K": 1.01, "400 K": 1.11, "500 K": 1.16, "600 K": 1.2}, "notes_on_the_results": {"cautions": ["In this cell, halving or doubling the Gaussian changes the value at 100 K by 16%."]}}, "dielectric_response": {"method": "Perturbation theory in r²SCAN+rVV10 by our DFT code, on a shifted 2×2×2 mesh, with the ions' part from the harmonic modes at Γ. One soft mode can dominate that part in a cell.", "known_error": "These weren't checked against measurements, and defect levels in a quenched cell's gap can inflate them. In 16 cells the electronic constant was a median 7% above that of a method in VASP, and the static one 11%.", "electronic_dielectric_constant": 8.24, "static_dielectric_constant": 11.9, "mean_born_charges_e": {"C": -1.38, "H": -0.05, "Si": 2.51}}, "run_times": ["r²SCAN+rVV10 relaxation, perturbation theory with a field and Allen–Feldman sums in our DFT code (110 atoms): 758 s on 16 vCPUs (AMD EPYC)."]}